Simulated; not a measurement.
{"formula": "Hg2CdTe3", "space_group": "Cc", "property": "lattice thermal conductivity", "of": {"temperature_K": 600}, "method": {"name": "the phonons' Boltzmann equation with three-phonon, four-phonon and isotope scattering but none by electrons, and wave-like tunnelling between branches, on forces from r²SCAN+rVV10", "program": "The DFT code, phono3py 4.13 and FourPhonon 1.3, with our own scripts for the force constants", "known_error": "In our tests near 300 K, some in PBEsol, crystals that were too anharmonic for this method or had imaginary modes came out at 0.3 to 4 times the measured value."}, "notes": ["Hg and Cd are ordered here on sites with like surroundings, over which a real sample may mix them at random. The conductivity is the ordered model's. Scattering by disorder is left out, so the disordered alloy's may be several times lower, above all where it mixes unlike masses.", "An element's sites are numbered in the order in which the structure lists them.", "The supercells' electrons are smeared by 0.2 eV, which weakens any anomaly that comes from the Fermi surface.", "Wavevectors q are in the reciprocal axes of the conventional cell.", "The values leave out spin–orbit coupling."], "caution": "Some of these results are doubtful; see the notes after them.", "structure": {"cell": {"a": 7.987, "b": 13.836, "c": 7.992, "beta": 109.48}, "sites": [["Hg", "4a", 0, 0.0832, 0], ["Hg", "4a", 0.0005, 0.25, 0.5005], ["Cd", "4a", -0.0003, 0.4166, 0.9997], ["Te", "4a", 0.3745, 0.4165, 0.1249], ["Te", "4a", 0.3755, 0.0829, 0.1256], ["Te", "4a", 0.3757, 0.2498, 0.6253]], "relaxed_in": "r²SCAN+rVV10", "starting_structure": "a calculated one from the Alexandria database"}, "values": {"conductivity_W_per_m_K": null}, "ground_state": {"method": "r²SCAN+rVV10", "program": "dft", "energy_above_hull_meV_per_atom": 4, "magnetic_order": "none"}, "notes_on_the_results": {"notes": ["The conductivity isn't settled, since in displacements as large as thermal motion's at 600 K the cubic forces are 37.3% of the harmonic ones, and we trust force constants of the lattice at rest only up to 30%. The fitted force constants give no imaginary phonon.", "Its phonons' widths are on average 19.9% of their frequencies, counting none as over 100%, where we trust this perturbation theory only up to 8%. Without four-phonon scattering, whose calculated rates are unsure once they are so high, the mean width would be 6.3%. The solution itself came to 0.29 W/(m K), as a mean over directions. That and the figures below may be far off, and count as no values. In our tests, crystals that were too anharmonic mostly came out at 0.4 to 0.9 times their measured conductivities, but CuI at 4 times. The force constants were fitted to the forces in 142 randomly displaced supercells, without the long-range forces of Born charges, which need a gap.", "By direction, the solution came to 0.30 W/(m K) along a, 0.28 along b and 0.30 along c.", "In r²SCAN+rVV10 the crystal has no gap, or one of under 0.1 eV. Heat that electrons carry, which is most of a good metal's, is left out, and so is their scattering of phonons. In our test, InAs, InSb and black phosphorus, whose calculated gaps are under 0.1 eV, came within 13% of their measured conductivities. Cu, TiC and θ-TaN came within 15% of the lattice's part in published calculations that have that scattering, but W was 4 times as high. Al was about 2 to 3.5 times as high as published even without it. TiN, HfN, TaC and NbC, which were checked for their high values, were 4 to 9 times as high as published lattice parts.", "The heat capacity is 1.19 MJ/(m³ K). In displacements as large as classical thermal motion's, the cubic forces are 37% of the harmonic ones. The strongest bonds set that figure, which says little of a loosely held atom. Over all the modes, most of which carry little heat, the phonons' widths are on average 19.9% of their frequencies, and would be 6.3% without four-phonon scattering. Four-phonon collisions make 51% of the scattering of those that carry the heat.", "Half of the heat is carried by phonons below 15 cm⁻¹, and nine tenths below 67, in a spectrum that reaches 153 and whose widest gap runs from 102 to 116. Half is carried by free paths of over 5.3 nm, in modes that hold 0.52% of the heat capacity. Half is carried by phonons that are faster than 1.4 km/s, and half by those that live longer than 5.0 ps. These medians follow whichever modes still carry the heat, so more scattering can raise them.", "By frequency, in steps of 10 cm⁻¹ from zero, the shares of the heat are 32, 26, 6, 3, 7, 9, 7 and 5%, with 4% above 80. By branch, counted from the lowest at each wavevector, the first 6 carry 33, 22, 2, 1, 1 and 1%, and the other 30 together 39%.", "These are the 8 modes with the largest shares of the heat on this mesh of 810 wavevectors, each with its number of equivalent wavevectors, its frequency, speed and lifetime, and their joint share: branch 1 at q = (0, 1/5, 1/9), ×4, 8 cm⁻¹, 1.5 km/s, 40 ps, 4.7%; branch 1 at q = (1/9, 1/5, 0), ×4, 8 cm⁻¹, 1.5 km/s, 32 ps, 3.7%; branch 2 at q = (1/9, 0, 0), ×2, 6 cm⁻¹, 1.4 km/s, 58 ps, 3.0%; branch 1 at q = (0, 0, 1/9), ×2, 6 cm⁻¹, 1.2 km/s, 64 ps, 2.8%; branch 2 at q = (0, 1/5, 0), ×2, 7 cm⁻¹, 1.5 km/s, 41 ps, 2.7%; branch 1 at q = (1/9, 0, 0), ×2, 6 cm⁻¹, 1.2 km/s, 59 ps, 2.6%; branch 2 at q = (1/9, 1/5, 0), ×4, 11 cm⁻¹, 1.4 km/s, 25 ps, 2.5%; branch 1 at q = (1/9, 0, −1/9), ×2, 9 cm⁻¹, 1.4 km/s, 38 ps, 2.3%. The modes nearest Γ also stand for the longer waves that the mesh misses, so their shares, and those of the lowest frequencies, depend on the mesh. The four-phonon rates are sampled at random, so the lifetime and share of a mode that is scattered mostly that way can be far off.", "It would be 153% higher without four-phonon scattering, the same with one isotope of each element, and the same by relaxation times, which treat every collision as resisting the flow. The rise without four-phonon scattering is more than those collisions' share suggests, partly since it rests on modes with little other scattering, which are sampled coarsely. Tunnelling between modes gives 48% of it, or 0.14 W/(m K), which is left out of the shares of the heat above. Our own correction for the longest sound waves, which phono3py's mesh samples poorly, gives 8% of the conductivity. In grains of 100 nm, whose walls scatter every phonon, it is 0.27 W/(m K), or 93% as much. That includes 0.14 W/(m K) of tunnelling, which was calculated again with the walls' scattering added to the modes' widths. Of the heat in those grains, tunnelling aside, half is carried below 20 cm⁻¹ and nine tenths below 71, and the lowest three branches carry 49%. With tunnelling, the conductivity within such a grain is 0.27 W/(m K) along a, 0.26 along b and 0.27 along c. Tunnelling isn't calculated again for the mean values without four-phonon scattering and with one isotope of each element, but is held at 0.14 W/(m K).", "By the fitted force constants, the lowest optical mode at Γ is 17 cm⁻¹, moving the atoms mostly along a, with 69% of its kinetic energy on Hg (36% on Hg1 and 33% on Hg2) and 28% on Te (14% on Te2); and the lowest mode of the waves that double the cell, at q = (1/2, 1/2, 1/2), is 15 cm⁻¹, with 74% of its kinetic energy on Hg (46% on Hg1 and 28% on Hg2) and 23% on Te. Under 40 cm⁻¹ the fit can be off by tens of cm⁻¹, and can hide a weak instability. A mode can be low because its atoms are heavy, so these shares needn't show which atom is held most loosely.", "At 600 K its phonons are strongly damped. Heat then also shifts their frequencies, which is left out, and can change the value by a third or more. This cell is nearly made up of copies of a smaller one, whose branches it folds together, so tunnelling's share isn't settled. In our test, on structures that a learned potential relaxed and with its forces, practically pure MgO, Si and AlN in cells of 16 to 64 atoms got 11 to 25% less conductivity than in their own cells, and up to 22% of it counted as tunnelling, against under 1%.", "A separate calculation of its harmonic spectrum, by frozen waves, found no imaginary mode at its own wavevectors.", "The remaining notes are on the crystal's structure and ground state.", "In r²SCAN+rVV10, a gap as narrow as this crystal's is often half the real one, or less."]}, "run_times": {"this_property": ["Drawing of randomly displaced supercells: 3 s on 4 vCPUs (AMD EPYC).", "r²SCAN+rVV10 single point, 55 runs: from 37 s (36 atoms, 12 k-points) to 7.1 min (60 atoms, 12 k-points) on 4 vCPUs, summing to 2.4 h.", "r²SCAN+rVV10 single point, 85 runs: from 15 s (36 atoms, 12 k-points) to 2.5 min (60 atoms, 36 k-points) on 16 vCPUs, summing to 55 min.", "r²SCAN+rVV10 single point, 6 runs: from 3 s (36 atoms, 18 k-points) to 5 s (60 atoms, 18 k-points) on one H100 GPU, summing to 22 s.", "phono3py and FourPhonon, phonon Boltzmann transport with three-phonon scattering and randomly sampled four-phonon processes, after a fit of force constants to given forces (12 atoms, 810 three-phonon q-points): 9.7 min on 16 vCPUs (AMD EPYC).", "Together these used 27 vCPU-hours and 22 s of an H100."]}}